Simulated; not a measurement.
{"formula": "AgScGeS3", "space_group": "Cmcm", "property": "Bader charges", "method": {"name": "r²SCAN, with Bader's analysis of the density", "program": "our DFT code", "known_error": "In our tests on over 100 crystals, our DFT code's and VASP's mean charges of an element differed by 0.01 e in the median, and by about 0.3 e at most, in perchlorates, where our DFT code's match a calculation with all the electrons."}, "notes": ["A Bader charge is not an oxidation state: in a salt it's usually smaller, and in an alloy it also counts how the atoms share the space.", "Our own script averages the atoms' charges, and gives any maximum of the density on a bond between two like atoms of a non-metal or metalloid to those atoms.", "The remaining notes are on the crystal's structure and ground state.", "r²SCAN puts Cu's and Ag's filled d levels too high, so such a compound's gap is typically 0.6 to 1.1 eV too narrow, and can close."], "structure": {"cell": {"a": 3.67, "b": 13.746, "c": 10.032}, "sites": [["Ag", "4c", 0, 0.3298, 0.25], ["Sc", "4a", 0, 0, 0], ["Ge", "4c", 0, 0.6663, 0.25], ["S", "4c", 0, 0.0488, 0.25], ["S", "8f", 0, 0.3707, 0.0165]], "relaxed_in": "r²SCAN", "starting_structure": "a calculated one from the Open Quantum Materials Database"}, "values": {"mean_charges_e": {"Ag": 0.35, "Sc": 1.87, "Ge": 0.89, "S": -1.04}, "mean_basin_volumes_Å3": {"Ag": 21.5, "Sc": 10.0, "Ge": 17.5, "S": 25.9}}, "ground_state": {"method": "r²SCAN", "program": "our DFT code", "energy_above_hull_meV_per_atom": 94, "magnetic_order": "none"}, "run_times": {"this_property": ["Our DFT code, r²SCAN single point with Bader charges (12 atoms, 160 k-points): 19 s on 4 vCPUs (AMD EPYC)."]}}